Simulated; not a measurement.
{"formula": "K3Hg2", "space_group": "Immm", "property": "plasma frequency and Fermi velocity", "method": {"name": "r²SCAN", "program": "The DFT code and BoltzTraP2 26.3.1", "known_error": "In our tests on 28 metals, its plasma frequencies missed the measured ones by 13% in the median and were mostly too high, most of all in the magnets Fe and FeSn, at 1.7 and 2.6 times the measured."}, "notes": ["BoltzTraP2 interpolated the bands from 407 irreducible k-points. The sums over the Fermi surface are at 300 K, without spin–orbit coupling. The plasma frequency is Drude's, unscreened. All electrons are taken to have one mean free path λ, which isn't calculated. Correlations that make electrons heavier are left out."], "caution": "The crystal's structure or ground state is in some doubt; see the notes after the results.", "structure": {"cell": {"a": 5.379, "b": 7.58, "c": 10.286}, "sites": [["K", "2a", 0, 0, 0], ["K", "4j", 0.5, 0, 0.2928], ["Hg", "4h", 0, 0.1904, 0.5]], "relaxed_in": "r²SCAN", "starting_structure": "a calculated one from the Alexandria database"}, "values": {"plasma_frequency_eV": 3.13, "rms_fermi_velocity_1e5_m_per_s": 5.02, "resistivity_times_mean_free_path_1e-16_ohm_m2": 27.1, "lowest_plasma_frequency_eV": 2.26, "highest_plasma_frequency_eV": 3.9, "resistivity_times_mean_free_path_along_best_axis_1e-16_ohm_m2": 18.8, "resistivity_times_mean_free_path_along_worst_axis_1e-16_ohm_m2": 43.9}, "ground_state": {"method": "r²SCAN", "program": "dft", "energy_above_hull_meV_per_atom": 20, "magnetic_order": "none"}, "notes_on_the_results": {"notes": ["The plasma frequency is 3.90 eV along b, 3.00 along a and 2.26 along c, with a root mean square of 3.13. On their own k-mesh, these sums have 0.62 states per eV and atom at the Fermi level.", "The resistivity times λ is 18.8 × 10⁻¹⁶ Ω m² along b, 29.0 along a and 43.9 along c, with a harmonic mean of 27.1.", "The remaining notes are on the crystal's structure and ground state.", "Learned potentials relaxed some other structures of this formula and put them higher, and DFT didn't calculate them, so one may still be lower."]}, "run_times": {"this_property": ["r²SCAN single point with band energies (5 atoms, 240 k-points, bands at 71 k-points): 8 s on 4 vCPUs (AMD EPYC).", "r²SCAN single point with band energies, 4 runs (5 atoms, 240 k-points): from 5 s (bands at 188 k-points) to 10 s (bands at 320 k-points) on 16 vCPUs, summing to 28 s.", "BoltzTraP2, band interpolation and Boltzmann transport, 3 runs (5 atoms, 3 bands): from 3 s (71 irreducible k-points) to 4 s (407 irreducible k-points) on 4 vCPUs (AMD EPYC), summing to 10 s.", "Together these used 8.7 vCPU-minutes."]}}